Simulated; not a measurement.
{"formula": "Ta2C", "space_group": "P-3m1", "property": "a structure, formation energy and energy above competing phases from up to four learned potentials", "method": {"name": "a look by learned potentials, starting from the crystal as relaxed in r²SCAN", "program": "UPET 0.3.1; MACE 0.3.16; ASE 3.30", "run_in": "the learned potential PET-MAD", "as_run": ["Learned potentials relaxed the crystal again, with its symmetry kept, so the structure and all values here come from their relaxations and not from DFT's. They give no moments and no gap. This is PET-MAD's structure."], "in_general": "Up to four learned potentials, and not DFT, relax the crystal, its elements and its likeliest competing phases: PET-MAD 1.6 and PET-OMATPES, which learned r²SCAN, and PET-OMat and MACE-MPA-0, which learned PBE. The first that suits it gives the values. None has dispersion or tells magnetic orders apart. For nine in ten dense, nonmagnetic crystals, volume was within 1% of r²SCAN's, and energy above competing phases within 25 meV per atom. ASE relaxes each structure, and our own scripts compare their energies. A gas is taken as a solid, with a fixed correction to r²SCAN's gas in the potentials that learned that functional."}, "notes": ["potential | learned from | space group | volume (Å³ per atom) | formation energy (eV per atom) | height above the lowest mixture (meV per atom) | height above the formula's lowest other listed structure (meV per atom)", "Fixed settings of the potentials' relaxations of a crystal and its competing phases, unless a run says otherwise: BFGS moves the atoms and the cell together, in steps of up to 0.15 Å, until the forces are under 0.003 eV/Å or ten energies in a row lie within 0.04 meV per atom. It stops after 300 steps, or fewer in a cell of over 20 atoms, and has then settled only if its energy moved by under 2 meV per atom in the last fifth of those steps."], "values": {"volume_in_a_learned_potential_at_its_own_relaxed_structure_in_Å³_per_atom": 13.83, "formation_energy_in_a_learned_potential_at_its_own_relaxed_structures_in_eV_per_atom": -0.686, "energy_above_competing_phases_in_a_learned_potential_at_its_own_relaxed_structures_in_meV_per_atom": -94}, "structure": {"cell": {"a": 3.11, "c": 4.943}, "sites": [["Ta", "2d", "1/3", "2/3", 0.2534], ["C", "1a", 0, 0, 0]], "relaxed_in": "r²SCAN", "starting_structure": "a measured one from the Crystallography Open Database"}, "notes_on_the_results": {"notes": ["Learned potentials relaxed the crystal again, with its symmetry kept, so the structure and all values here come from their relaxations and not from DFT's. They give no moments and no gap. This is PET-MAD's structure.", "Relaxed Ta₂C: space group P-3m1, 3 atoms in the primitive cell, 13.83 Å³ per atom, 14.97 g/cm³", "{\"group\": \"P-3m1\", \"cell\": {\"a\": 3.118, \"c\": 4.927}, \"sites\": [[\"Ta\", \"2d\", \"1/3\", \"2/3\", 0.2541], [\"C\", \"1a\", 0, 0, 0]]}", "Neighbours: Ta has 3 C at 2.19 Å and 12 Ta (3 at 3.02, 3 at 3.08 and 6 at 3.12 Å). C has 6 Ta at 2.19 Å [CTa₆ octahedron].", "PET-MAD | r²SCAN | P-3m1 | 13.83 | −0.686 | −94 | −7", "PET-OMATPES | r²SCAN | P-3m1 | 13.84 | −0.687 | −112 | −29", "PET-OMat | PBE | P-3m1 | 13.94 | −0.600 | −80 | −15", "MACE-MPA-0 | PBE | P-3m1 | 13.82 | −0.589 | −68 | −46", "Each potential's energies are on its own scale. It relaxed the elements too, and the listed phases that were likeliest to compete: 2 compounds of other formulas and 2 other structures of this formula. In PET-MAD the energy above these competing phases is −94 meV per atom, which is the height above the mixture.", "In each potential, the lowest mixture is 83% Ta₃C₂ (from Alexandria, space group R-3m) and 17% elemental Ta (space group Im-3m), by atoms. In each potential, the formula's lowest other listed structure is Ta₂C (structure by analogy, space group Pnma).", "Relaxing the crystal took 7 steps in PET-MAD, 6 steps in PET-OMATPES (from PET-MAD's result), 8 steps in PET-OMat and 5 steps in MACE-MPA-0."]}, "run_times": {"this_calculation": ["The learned potentials MACE-MPA-0, PET-MAD, PET-OMat and PET-OMATPES, relaxation in each, 9 runs: from 10 s (3 atoms) to 25 s (12 atoms) on 4 vCPUs, summing to 2.8 min."]}}